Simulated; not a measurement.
{"formula": "DyPtSb", "space_group": "F-43m", "property": "point defect", "of": {"defect": "Sb vacancy"}, "method": {"name": "HSE06 supercell at one k-point, with the atoms held where r²SCAN left them after a search in PBEsol, and corrected for its size", "program": "VASP 6.6.1, with our DFT code for the band gap and the permittivities, our DFT code for the step to the valence-band top, and pydefect 0.10.1 for the correction", "known_error": "This sort of defect wasn't checked systematically, but donors' levels deeper than 0.1 eV were 0.3 eV from measured ones on average, and anion vacancies' 0.5 eV. Any check of this hybrid's levels against measurement, here or in the notes, used r²SCAN's step from the supercell's highest filled level to the valence-band top. None was repeated with the hybrid's own step, which is used here. That step is calculated in our DFT code, and is taken to be the same in VASP."}, "notes": ["Each charge's spin was chosen at a k-point that splits degenerate levels, and in PBEsol unless another came close there, so a higher one may be the true one.", "The remaining notes are on the crystal's structure and ground state.", "Dy is calculated as trivalent, with its 4f electrons held in the core, so their moment and levels are left out. Its PAW file is pslibrary's, regenerated with an added f projector that was set by agreement with VASP.", "The ground state's band edges weren't searched for again with spin–orbit coupling, so its gap with that may be too wide. The ground state's two gaps alone don't show whether spin–orbit coupling has inverted the bands.", "With spin–orbit coupling a gap in r²SCAN is usually too narrow, unless the bands are inverted, so it needn't be nearer the real one than the gap without.", "The ground state's values with spin–orbit coupling are our DFT code's without it, plus the changes that VASP finds in r²SCAN, since our DFT code can't add it with our PAW files that hold 4f electrons in the core."], "caution": "Some of these results are doubtful; see the notes after them.", "values": {"host_band_gap_eV": 0.77, "stable_charges": null, "transition_levels": [{"charges": "+1/0", "above_valence_band_eV": 0.2, "below_conduction_band_eV": 0.58}, {"charges": "0/-1", "above_valence_band_eV": 0.44, "below_conduction_band_eV": 0.33}, {"charges": "-1/-2", "above_valence_band_eV": null, "below_conduction_band_eV": null}]}, "structure": {"cell": {"a": 6.568}, "sites": [["Dy", "4a", 0, 0, 0], ["Pt", "4c", 0.25, 0.25, 0.25], ["Sb", "4b", 0.5, 0.5, 0.5]], "relaxed_in": "r²SCAN", "starting_structure": "a calculated one from the Materials Project"}, "ground_state": {"method": "r²SCAN", "program": "our DFT code", "energy_above_hull_meV_per_atom": 0, "magnetic_order_without_4f_moments": "none"}, "notes_on_the_results": {"notes": ["Charges from +3 to −3 were calculated, in a supercell of 48 atoms whose images lie 11.4 Å apart. There, at one mean-value k-point, away from Γ, VASP relaxed 19 defect structures with PBEsol, and then, with r²SCAN, the best at each charge that the defect held. A relaxation stops, often at its first step in the second functional, once it is predicted to gain under 4 meV more in the first or 8 meV in the second, and that gain is counted. One that runs out of steps may have up to 50 meV left. The size correction (after Kumagai and Oba) uses a static permittivity of 19.4. Across a direct gap of only 0.44 eV that permittivity may be too large, and so the correction too small.", "VASP then ran HSE06 on five of the defect's structures and on the perfect cell, with the atoms held. Those are the states that were stable in r²SCAN or might become so, and the hybrid hasn't tested any other charge. The valence-band top is the perfect cell's highest level, moved by HSE06's own step from its k-point to the true top, and the gap of 0.8 eV is HSE06's by our DFT code. These values leave out spin–orbit coupling, which narrows the ground state's gap by 0.24 eV. The 4f electrons of Dy are held in the core, so any band edge, level or trapping that they would bring is left out. The step from the perfect cell's highest filled level to the valence-band top is 0.64 eV, by two HSE06 runs in our DFT code on r²SCAN's structures: the perfect supercell at its one k-point, and the crystal's own cell on a k-mesh. Having only one k-point shifts that level, usually downwards through the exact exchange, and counting the step from it cancels that error.", "A carrier is widely spread in the hybrid. In so small a cell its exchange with itself and the size correction then make its level too deep, so that isn't settled.", "The level (+1/0) lies 0.20 eV above the valence-band top and 0.58 eV below the conduction-band bottom. (0/−1) lies 0.44 eV above the valence-band top and 0.33 eV below the conduction-band bottom.", "Counting from the valence-band top, the study from r²SCAN's energies, in the same gap, has (+1/0) at 0.15 eV.", "At a charge of +1, its 4 nearest Pt (at first 2.84 Å away) move about 0.2 Å outwards, and its 6 nearest Dy (at first 3.28 Å away) move about 0.05 Å inwards. At a charge of 0, with one unpaired electron, its 4 nearest Pt (at first 2.84 Å away) move about 0.2 Å outwards, and its 6 nearest Dy (at first 3.28 Å away) move about 0.05 Å inwards. At a charge of −1, with two unpaired electrons and 60% of the atoms' spin on five Dy and two Pt, its 4 nearest Pt (at first 2.84 Å away) move about 0.15 Å outwards, and its 6 nearest Dy (at first 3.28 Å away) move about 0.1 Å inwards. At a charge of −2, with three unpaired electrons, its 4 nearest Pt (at first 2.84 Å away) move about 0.15 Å outwards, and its 6 nearest Dy (at first 3.28 Å away) move about 0.1 Å inwards.", "At a charge of −2 a carrier has a wide orbital, which in so small a cell gains up to 0.12 eV too much by exchange with itself, so it may be bound that much less.", "Separate calculations, on this crystal or similar ones, suggest that, at a charge of −3, the vacancy may have a lower structure than this search found, in which an atom of another element has left its own site for the empty one. So the values that this is estimated to change most aren't given, and others may be off by some tenths of an eV. The other values and notes are for the structures that were found, which may persist behind a barrier that wasn't calculated.", "The remaining notes are on the crystal's structure and ground state.", "Without spin–orbit coupling, a narrow gap in r²SCAN of a compound of Sb, Te, Hg or Tl can be too wide as well as too narrow."]}, "run_times": {"this_property": ["Our DFT code, r²SCAN single point (3 atoms, 5×5×5 k-mesh): 4 s on 4 vCPUs (AMD EPYC).", "Our DFT code, HSE06 single point (3 atoms, 6×6×6 k-mesh): 10 s on 16 vCPUs (AMD EPYC).", "Our DFT code, r²SCAN single point with band energies (3 atoms, 7×7×7 k-mesh, bands at 4 k-points): 5 s on 4 vCPUs (AMD EPYC).", "Our DFT code, r²SCAN DFPT Γ-point phonons, permittivity and Born charges with their ground state (3 atoms, 8×8×8 k-mesh, 10×10×10 non-uniform k-mesh for the field's response in a reduced basis): 2.3 min on 4 vCPUs (AMD EPYC).", "pydefect, finite-size charge corrections, 29 runs: 2 s each on 4 vCPUs (AMD EPYC), summing to 58 s.", "Our DFT code, HSE06 single point of the perfect supercell for the step to the valence-band top (48 atoms, 1 k-point): 40 s on 16 vCPUs (Intel Xeon).", "Our DFT code, HSE06 single point with band edges for the step to the valence-band top (3 atoms, 392 k-points): 28 s on 16 vCPUs (Intel Xeon).", "Its runs, timed or not, include those on the perfect crystal, and the semilocal search for the defect's structures."]}}